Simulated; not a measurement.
{"formula": "Na2Ti6O13", "space_group": "C2/m", "property": "relaxed structure and ground state", "method": {"name": "r²SCAN", "program": "VASP 6.6.1", "in_general": "The crystal is relaxed with density functional theory in VASP, a plane-wave PAW code, using r²SCAN, a meta-GGA functional, with spin. DFT starts from a learned potential's guess (PET-MAD or PET-OMat) where that lies near the starting structure, and from the starting structure too where the guess goes far. A few collinear magnetic orders are tried wherever a moment survives, and the relaxation keeps the starting symmetry unless such an order lowers it. All this is at 0 K, for perfectly ordered crystals, without zero-point energy, spin–orbit coupling, a Hubbard U or long-range dispersion forces. VASP gives the energies, forces and stresses, and our own optimiser moves the atoms and the cell, with the stress corrected for the finite cutoff."}, "values": {"volume_Å3_per_atom": 12.17, "density_g_per_cm3": 3.52, "formation_energy_eV_per_atom": -3.174, "cohesive_energy_eV_per_atom": 6.35, "band_gap_eV": 3.46, "least_direct_gap_eV": 3.46, "magnetic_order": "none"}, "structure": {"cell": {"a": 15.088, "b": 3.725, "c": 9.202, "beta": 98.88}, "sites": [["Na", "4i", 0.4622, 0, 0.2689], ["Ti", "4i", 0.1147, 0, 0.0957], ["Ti", "4i", 0.1654, 0, 0.4356], ["Ti", "4i", 0.2269, 0, 0.7695], ["O", "2a", 0, 0, 0], ["O", "4i", 0.0697, 0, 0.2922], ["O", "4i", 0.126, 0, 0.6142], ["O", "4i", 0.1627, 0, 0.9129], ["O", "4i", 0.2407, 0, 0.2465], ["O", "4i", 0.2974, 0, 0.5709], ["O", "4i", 0.3558, 0, 0.8814]], "relaxed_in": "r²SCAN", "starting_structure": "a measured one from the Crystallography Open Database", "before_relaxation": {"space_group": "C2/m", "cell": {"a": 15.11, "b": 3.744, "c": 9.169, "beta": 98.98}, "sites": [["Na", "4i", 0.4611, 0, 0.2658], ["Ti", "4i", 0.1144, 0, 0.0973], ["Ti", "4i", 0.1663, 0, 0.4364], ["Ti", "4i", 0.228, 0, 0.7709], ["O", "2a", 0, 0, 0], ["O", "4i", 0.0705, 0, 0.2924], ["O", "4i", 0.1266, 0, 0.6141], ["O", "4i", 0.1637, 0, 0.9132], ["O", "4i", 0.24, 0, 0.2447], ["O", "4i", 0.297, 0, 0.5713], ["O", "4i", 0.3567, 0, 0.883]]}}, "measured": ["Measured at an unlisted temperature: a = 15.110 Å, b = 3.744 Å, c = 9.169 Å and β = 98.98° (Kataoka et al., Chemistry of Materials, 2011; COD 4000748). The relaxed volume is 0.3% smaller. In the measured cell, the relaxed fractional coordinates put every atom within 0.04 Å of its measured place."], "notes_on_the_results": {"notes": ["Relaxed Na₂Ti₆O₁₃: space group C2/m, 21 atoms in the primitive cell, 12.17 Å³ per atom, 3.52 g/cm³", "Neighbours: Na has 10 O (4 at 2.46 to 2.62 and 6 at 2.97 to 3.32 Å) [2 more O at 3.68 to 3.70 Å]. Ti1, Ti2 and Ti3 have 6 O at 1.75 to 2.25 Å [TiO₆ octahedron, uneven bonds, angles 76 to 109°]. O1 has 2 Ti at 1.82 Å (180° apart) and 4 Na at 3.22 Å. O2 has 2 Ti at 1.80 and 2.03 Å (108° apart) and 2 Na at 2.46 Å. O3 has 2 Ti at 1.83 and 1.92 Å (110° apart) and 2 Na at 2.62 Å. O4 has 2 Ti at 1.75 and 1.93 Å (169° apart) and 2 Na at 2.97 Å. O5 has 4 Ti (2 at 1.94, 1 at 2.17 and 1 at 2.22 Å, the nearest two 148° apart). O6 has 4 Ti (2 at 1.95, 1 at 2.18 and 1 at 2.25 Å). O7 has 3 Ti (2 at 1.92 and 1 at 2.06 Å). The shortest Ti–Ti distance is 3.07 Å, Na–Ti 3.38 Å and Na–Na 3.72 Å.", "Formation energy: −3.174 eV per atom, from bcc Na (space group Im-3m), ω-Ti (space group P6/mmm, lower in r²SCAN than its usual form) and O₂ molecules.", "Magnetism: no moments survive from a start with parallel spins.", "Band gap (r²SCAN): 3.46 eV, direct, at a point near k = (1, 0.34, 0). The valence bands are as high at a point near k = (0.38, 0.42, −0.2), to within 0.01 eV. Here k is in the reciprocal axes of the conventional cell."]}, "run_times": {"this_calculation": ["VASP, r²SCAN single point (21 atoms, 25 k-points, spin-polarised, light settings): 10 min on 4 vCPUs (AMD EPYC).", "VASP, r²SCAN single point (21 atoms, 96 k-points): 4.5 min on 16 vCPUs (AMD EPYC).", "The learned potential PET-OMat, finite-difference Hessian to precondition DFT's relaxation (21 atoms): 12 s on 4 vCPUs (AMD EPYC).", "VASP, r²SCAN relaxation (21 atoms, 25 k-points, 2 steps): 3.7 min on 16 vCPUs (AMD EPYC).", "VASP, r²SCAN single point with band energies (21 atoms, 48 k-points, bands at 122 k-points): 12 min on 16 vCPUs (AMD EPYC).", "Together these used 6.2 vCPU-hours."]}}